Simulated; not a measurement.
{"property": "adsorption energy", "adsorbate": "EtOH", "adsorbate_name": "ethanol", "adsorbate_formula": "C2H6O", "surface": "bare Ag(111)", "series": ["Adsorption of water and the alcohols, ROH, on bare Ag(111), changing the group R", "Adsorption of EtOH on the close-packed faces of bare metals, changing the metal"], "definition": "The energy of the slab with one adsorbate, less those of the relaxed clean slab and the free adsorbate, so that a negative one means binding. It has no zero-point, thermal or spin–orbit term.", "method": "Plane-wave PAW DFT, with a dipole correction and Gaussian smearing of 0.2 eV, extrapolated to none. r²SCAN+rVV10 relaxed the slabs at a cutoff of 570 eV with a shifted 2×2 mesh, and their energies are single points with a shifted 4×4 mesh. rev-vdW-DF2 and vdW-DF2 each relaxed the lowest structure and its references again, with no search of its own (so a looser form may be lower in it) and with the slab scaled to its own lattice, at 510 eV (570 for vdW-DF2). The free adsorbate is in a box, at Γ with 0.01 eV of smearing, relaxed from a conformer that the learned potential OrbMol chose. The DFT code's cutoffs are the middle of a smooth edge, and its single points have its search for lower electronic states. The slab's runs have no spin.", "slab": "The slab was cut from the bulk crystal, with 4 atomic layers. The lowest 2 are held at the bulk's places. Its cell has 64 Ag, and one adsorbate on one side, which is 0.87 per nm².", "search": "The learned potential PET-MAD with D3 and another learned potential proposed poses from 240 starts and 48 further moves. DFT took a few steps in 10 trials, and went on to relax 4. The search was for the whole molecule, and didn't look for its reactions, whose products may lie much lower. Starts were put in contact, so a barrier may lie between the gas and a structure here.", "known_errors": "Against 16 measured energies of NH₃ and small organic molecules on Cu, Ag, Au and Pt, r²SCAN+rVV10 failed our check. It missed them by 0.22 eV on average (31% of their mean), always binding too strongly, and changes between like cases by 0.22 eV (42%). The other methods' errors in the energies were 11% in rev-vdW-DF2, 34% in vdW-DF2 and 55% in RPBE (4 cases). Against the RPA on its own structures, on Cu, Ru, Mo and TiN, r²SCAN+rVV10 bound molecules more strongly by 0.42 eV on average (44%, in 38 cases), and atoms and radicals by 0.45 eV (12%, in 17). rev-vdW-DF2 did so by 21% and 13%. In 70 random cases, two searches that were at least as thorough as this one differed by over 0.05 eV in five (by up to 1.2 eV, or about 50%), and in a sixth only one of them found a minimum with the molecule whole. So a lower structure is missed in a few per cent or more. In 25 cases, 1.3 to 2 times the area moved the energy by 0.02 eV on average (1%), and 0.19 at most. On ten metallic faces two more held layers moved CO's and O's energies by 0.06 eV on average (2%), and by 0.13 at most.", "adsorption_energy_eV": {"r²SCAN+rVV10": -0.55, "rev-vdW-DF2": -0.41, "vdW-DF2": -0.37}, "agreement": "The 3 functionals agree on the sign. They span 0.18 eV, or 33% of r²SCAN+rVV10's value.", "log10_of_the_desorption_rate_per_s": {"about": "Only an estimate, which takes the binding energy for the barrier. Its prefactor of 1e16 per second is assumed, and could be off by two or three powers of ten. Each 0.1 eV of error in the energy is about another, and r²SCAN+rVV10 mostly binds too strongly, so the true rate is probably higher, and may lie outside the range. A reaction may come first.", "150 °C": {"r²SCAN+rVV10": 9, "range_over_the_functionals": [9, 12]}, "300 °C": {"r²SCAN+rVV10": 11, "range_over_the_functionals": [11, 13]}}, "in_r²SCAN+rVV10": {"geometry": {"about": "A bond here is a distance within 0.4 Å of the sum of two covalent radii, or 0.3 Å with H, and a partial one within about 0.7 Å.", "binding": "Its O is near enough to the surface's Ag for a long or partial bond.", "bonds_to_the_surface": {"adsorbate O (which had bonds to 1 C and 1 H) to surface Ag": {"ang": [2.52], "bond_index_ICOBI": [0.08]}}, "height_of_its_lowest_O_over_the_outermost_Ag_ang": 2.52, "its_most_changed_bonds_free_and_adsorbed_ang": {"C–O": [[1.426, 1.44]]}, "angles_free_and_adsorbed_deg": {"at its bonded O": [[108.3], [108.7]]}, "largest_move_in_the_slab_but_for_H_ang": {"Ag": 0.03}, "shortest_distance_to_its_periodic_images_ang": 7.93}, "parts_of_the_energy_eV": {"straining_the_slab": 0.01, "straining_the_adsorbate": 0.01, "joining_the_two_in_those_shapes": -0.57}, "rVV10's_term_within_the_whole_eV": -0.27, "bader_charges_e": {"net_on_the_adsorbate's_atoms": -0.01, "at_its_closest_bonds_before_and_after": {"adsorbate O (which had bonds to 1 C and 1 H)": [-1.11, -1.12], "surface Ag": [-0.02, 0.1]}}, "dipole_of_the_free_adsorbate_debye": 1.54, "work_function_clean_and_covered_eV": [4.51, 4.0], "d_band_centre_of_the_clean_site_from_the_fermi_level_eV": {"Ag": -4.39}, "other_relaxed_structures": [{"binding": "Its O is bonded to 1 Ag of the surface.", "closest_bonds": ["adsorbate O (which had bonds to 1 C and 1 H) to surface Ag, 2.47 Å"], "energy_from_the_same_zero_eV": -0.53}, {"binding": "Its O is bonded to 1 Ag of the surface.", "closest_bonds": ["adsorbate O (which had bonds to 1 C and 1 H) to surface Ag, 2.49 Å"], "energy_from_the_same_zero_eV": -0.5}], "structure": {"about": "In Å, from the slab's nearest atom, with z along the outward normal.", "cell_ang": [[11.53, 0.0, 0.0], [-5.765, 9.985, 0.0], [0.0, 0.0, 28.0]], "adsorbate": ["C 0.97 -1.62 3.42", "C -0.45 -1.15 3.20", "O -0.40 0.10 2.49", "H 1.54 -0.89 3.99", "H 1.48 -1.76 2.45", "H 0.98 -2.58 3.94", "H -1.01 -1.89 2.61", "H -0.96 -1.01 4.16", "H -1.29 0.45 2.43"], "nearest_atoms_of_the_slab": ["Ag 0.00 0.00 0.00", "Ag 1.44 -2.51 -0.05", "Ag -1.46 -2.51 -0.05", "Ag -2.91 0.00 -0.05", "Ag -1.46 2.51 -0.05", "Ag 2.89 0.00 -0.04", "Ag 4.32 -2.50 -0.03", "Ag 1.43 2.51 -0.04", "Ag -0.01 -5.00 -0.03", "Ag -4.33 -2.50 -0.03"]}}, "as_the_other_functionals_relaxed_it": {"rev-vdW-DF2": {"lattice_longer_by_percent": 0.8, "distance_from_its_O_to_Ag_ang": 2.58}, "vdW-DF2": {"lattice_longer_by_percent": 6.2, "distance_from_its_O_to_Ag_ang": 2.73}}, "orbital_levels_from_the_vacuum_eV": {"about": "An empty level within 1.2 eV of the vacuum is left out.", "r²SCAN+rVV10": {"free_adsorbate": {"highest_filled": -6.51}}}, "runs_below": "They are those on the slab with its adsorbate, and any that ran out of memory. The references' had like inputs, and are left out with their warnings. The first steps were stopped after six on purpose, which the DFT code can call a failure.", "run_times": ["relaxations with a learned potential, and not DFT (73 atoms): 24 s on one shared H100.", "search for poses with the learned potential PET-MAD-S 1.6.0 and D3 (73 atoms): 1,117 s on 16 vCPUs (AMD EPYC).", "r²SCAN+rVV10 first steps from several poses in the DFT code, 3 runs (73 atoms): 856 to 2,543 s each on 8 vCPUs (AMD EPYC, Intel Xeon).", "r²SCAN+rVV10 relaxation, 4 runs (73 atoms): 126 to 2,021 s each on 8 vCPUs (AMD EPYC, Intel Xeon).", "r²SCAN+rVV10 single point, 3 runs (73 atoms): 286 to 1,709 s each on 16 vCPUs (AMD EPYC, Intel Xeon).", "rev-vdW-DF2 relaxation (73 atoms): 1,111 s on 8 vCPUs (Intel Xeon).", "rev-vdW-DF2 single point (73 atoms): 220 s on 16 vCPUs (Intel Xeon).", "vdW-DF2 relaxation (73 atoms): 1,639 s on 8 vCPUs (Intel Xeon).", "vdW-DF2 single point (73 atoms): 94 s on 16 vCPUs (AMD EPYC)."]}